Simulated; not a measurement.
{"formula": "PbMgOsO6", "space_group": "P312", "property": "electric field gradients and quadrupole couplings", "method": {"name": "r²SCAN", "program": "dft", "known_error": "These runs use's own PAW data, which differ from the ground state's."}, "notes": ["The gradients are for atoms at rest. Vzz is the tensor's principal value of largest size. A coupling is the size of eQVzz/h, for the isotope's tabulated quadrupole moment Q (Stone, IAEA, INDC(NDS)-0833, 2021).", "Spin–orbit coupling is left out, which can move the gradients at and beside Pb and Os. In our tests it moved some heavy elements' by next to nothing, and Bi's in Bi₂Se₃ by over half.", "We haven't compared a gradient at Pb and Os with measurement, so the known error doesn't cover it."], "caution": "Some of these results are doubtful; see the notes after them.", "structure": {"cell": {"a": 5.226, "c": 4.994}, "sites": [["Pb", "1a", 0, 0, 0], ["Mg", "1d", "1/3", "2/3", 0.5], ["Os", "1f", "2/3", "1/3", 0.5], ["O", "6l", 0.3937, 0.0268, 0.7131]], "relaxed_in": "r²SCAN", "starting_structure": "a calculated one from the Alexandria database"}, "values": {"sites": {"Pb": {"Vzz_1e21_V_per_m2": -3.01, "asymmetry": 0.0}, "Mg": {"Vzz_1e21_V_per_m2": 0.07, "asymmetry": 0.0, "isotope": "25Mg", "quadrupole_coupling_size_MHz": 0.355, "highest_NQR_line_MHz": 0.106}, "Os": {"Vzz_1e21_V_per_m2": 6.2, "asymmetry": 0.0, "Vzz_axis": "along c", "isotope": "189Os", "quadrupole_coupling_size_MHz": 129, "highest_NQR_line_MHz": 64.5}, "O": {"Vzz_1e21_V_per_m2": 5.65, "asymmetry": 0.64, "isotope": "17O", "quadrupole_coupling_size_MHz": 3.5, "highest_NQR_line_MHz": 0.983}}}, "ground_state": {"method": "r²SCAN", "program": "dft", "energy_above_hull_meV_per_atom": 27, "magnetic_order": "none"}, "notes_on_the_results": {"notes": ["By Löwdin's projections in the DFT code, Os's d orbitals hold 5.41 electrons, and dxy + dx²−y² − (dxz + dyz)/2 − dz² is +0.11, with z along the axis of Vzz. These counts move charge from anions to cations, so they compare only between sites with like neighbours, and to about 0.03 electron. A positive imbalance makes Vzz more positive, but uneven p orbitals, which aren't counted, often outweigh it.", "At Pb, Mg and O, a coarser mesh of k-points may change the gradient by up to a quarter, or by 0.04 × 10²¹ V/m² where it is small.", "The remaining notes are on the crystal's structure and ground state.", "The ground state's bands, in r²SCAN, touch or overlap only slightly, and that functional can close a real gap.", "Spin–orbit coupling takes the ground state's density of states at the Fermi level from 0.07 to 0.09 per eV per atom."]}, "run_times": {"this_property": ["r²SCAN single point with electric field gradients (9 atoms, 4,116 k-points): 52 s on 4 vCPUs (Intel Xeon).", "r²SCAN single point with electric field gradients on a coarser k-mesh as a check (9 atoms, 1,872 k-points): 84 s on 4 vCPUs (Intel Xeon).", "r²SCAN single point (9 atoms, 10×10×10 k-mesh): 44 s on 4 vCPUs (Intel Xeon).", "Together these used 12 vCPU-minutes."]}}